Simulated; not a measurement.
{"formula": "Ca3Fe4Mo6O24", "space_group": "P-1", "property": "magnetic ground state among collinear orders", "method": {"name": "r²SCAN+U (U = 2.5 eV on Fe and 2.7 eV on Mo)", "program": "dft", "known_error": "On oxides and halides with a U in our tests, it told rightly whether a magnet has a net moment or is an antiferromagnet in 158 of 184, missed measured ordered moments by 0.3 μB on average, and gave an order to 10 of 11 that really have none. Its competing phases and elements may have used any of our builds. Put on one zero, their energies agreed within 0.13 meV per atom in nine of ten, but about one magnetic run in fifty ended in another state."}, "notes": ["The moments are spins alone, and a site's is that within a sphere whose radius is about 0.4 of its atom's shortest bond. That holds only a third to three quarters of a 4d or 5d ion's spin.", "A label such as Fe1 counts that element's sites, in the structure's order.", "The gap in r²SCAN+U may be too narrow, but a U on Mo or W can also open a gap in a crystal that is really a metal."], "caution": "Some of these results are doubtful; see the notes after them.", "structure": {"cell": {"a": 7.122, "b": 8.558, "c": 10.458, "alpha": 105.37, "beta": 105.18, "gamma": 106.98}, "sites": [["Ca", "1a", 0, 0, 0], ["Ca", "2i", 0.3322, 0.82, 0.3056], ["Fe", "2i", 0.0268, 0.6989, 0.5067], ["Fe", "2i", 0.3896, 0.4641, 0.1048], ["Mo", "2i", 0.1077, 0.594, 0.8264], ["Mo", "2i", 0.1733, 0.1549, 0.7619], ["Mo", "2i", 0.3739, 0.236, 0.363], ["O", "2i", -0.0029, 0.2552, 0.6717], ["O", "2i", 0.0875, 0.5762, 0.6473], ["O", "2i", 0.1383, 0.5231, 0.1643], ["O", "2i", 0.1585, 0.813, 0.919], ["O", "2i", 0.1364, 0.9489, 0.6442], ["O", "2i", 0.2149, 0.2196, 0.9536], ["O", "2i", 0.1769, 0.0208, 0.2416], ["O", "2i", 0.2707, 0.3497, 0.4711], ["O", "2i", 0.3178, 0.5467, 0.9204], ["O", "2i", 0.4245, 0.8168, 0.535], ["O", "2i", 0.4471, 0.3454, 0.2549], ["O", "2i", 0.4451, 0.2823, 0.7729]], "relaxed_in": "r²SCAN+U (U = 2.5 eV on Fe and 2.7 eV on Mo)", "starting_structure": "a calculated one from the Materials Project"}, "values": {"magnetic_order": "ferrimagnetic", "kind_of_order_is_decided_in_this_method": false, "net_moment_μB_per_formula_unit": 14.0, "magnetisation_T": 0.3, "site_moments_μB": {"Fe1": 3.37, "Fe2": 3.38, "Mo1": 0.04, "Mo2": -0.39, "O5": 0.05}, "list_of_orders": [{"order": "the ground state's order (spins opposed in none of the Fe1–Fe1 pairs at 3.27 Å, all of the Fe2–Mo2 pairs at 3.43 Å, all of the Fe1–Mo2 pairs at 3.76 Å and none of the Fe2–Fe2 pairs at 5.67 Å)", "energy_meV_per_magnetic_atom": -30}, {"order": "spins opposed in none of the Fe1–Fe1 pairs at 3.27 Å, all of the Fe2–Mo2 pairs at 3.43 Å, all of the Fe1–Mo2 pairs at 3.76 Å and all of the Fe2–Fe2 pairs at 5.67 Å", "energy_meV_per_magnetic_atom": -30}, {"order": "spins opposed in all of the Fe1–Fe1 pairs at 3.27 Å, all of the Fe2–Mo2 pairs at 3.43 Å, all of the Fe1–Mo2 pairs at 3.76 Å and none of the Fe2–Fe2 pairs at 5.67 Å", "energy_meV_per_magnetic_atom": -29}, {"order": "parallel spins", "energy_meV_per_magnetic_atom": 0}]}, "ground_state": {"method": "r²SCAN+U", "program": "dft", "energy_above_hull_meV_per_atom": 121}, "notes_on_the_results": {"notes": ["By their coarse meshes of k-points, the list's energies can be several meV off.", "The crystal's relaxation moved far from the starting structure.", "Started from a learned potential's guess instead, DFT relaxes the crystal into another form, with space group P-1 and 14.98 Å³ per atom, which is 3 meV per atom lower. That form is ferrimagnetic, with moments of up to 3.39 μB within atomic spheres.", "The magnetic order is undecided, since the lowest states are too close to rank with confidence. One of them has opposed spins and no net moment, and the values are for another. Spins are parallel out to 3.27 Å, and opposed in all of the Fe2–Mo2 pairs at 3.41 Å and in all at 3.45 Å. The pairs that O bridges at over 140° are Fe–O–Mo at 3.75 Å (167°), all opposed.", "This is the lowest state found from 57 collinear starts. The list's distances and energies, per magnetic atom, are from rougher runs with fewer k-points, on the structure relaxed from parallel spins. With the two compared states relaxed and with the full k-points, this state lies 31 meV per magnetic atom below parallel spins. The gap depends on the order: in r²SCAN+U and on the same k-points, another state, with opposed spins and no net moment, has a gap that is 0.06 eV wider. The list leaves out further states, from −29 up. The atoms that count as magnetic here are all of the Fe and 1/3 of the Mo.", "The electrons with a U may settle in several states, and this is the lowest that a search found in this cell."]}}